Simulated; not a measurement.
{"formula": "SrNi5B2", "space_group": "Immm", "property": "Bader charges", "method": {"name": "r²SCAN, with Bader's analysis of the density", "program": "our DFT code", "known_error": "In our tests on over 100 crystals, our DFT code's and VASP's mean charges of an element differed by 0.01 e in the median, and by about 0.3 e at most, in perchlorates, where our DFT code's match a calculation with all the electrons."}, "notes": ["Sites are numbered by element in the order of the structure's list, and are given only where an element's atoms differ by 0.05 e or more.", "A Bader charge is not an oxidation state: in a salt it's usually smaller, and in an alloy it also counts how the atoms share the space.", "Our own script averages the atoms' charges, and gives any maximum of the density on a bond between two like atoms of a non-metal or metalloid to those atoms.", "Electrons between the atoms, as in an electride, count as an atom's unless the density has a maximum there."], "values": {"mean_charges_e": {"Sr": 1.29, "Ni": -0.1, "B": -0.39}, "charges_of_unlike_sites_e": {"Ni1": -0.15, "Ni2": -0.09}, "mean_basin_volumes_Å3": {"Sr": 15.7, "Ni": 12.1, "B": 8.9}}, "structure": {"cell": {"a": 3.421, "b": 6.136, "c": 8.94}, "sites": [["Sr", "2a", 0, 0, 0], ["Ni", "2d", 0.5, 0, 0.5], ["Ni", "8l", 0, 0.1875, 0.3321], ["B", "4j", 0.5, 0, 0.2774]], "relaxed_in": "r²SCAN", "starting_structure": "a calculated one from the Alexandria database"}, "ground_state": {"method": "r²SCAN", "program": "our DFT code", "energy_above_hull_meV_per_atom": 79, "magnetic_order": "none"}, "run_times": {"this_property": ["Our DFT code, r²SCAN single point with Bader charges (8 atoms, 1,152 k-points): 34 s on 4 vCPUs (AMD EPYC)."]}}